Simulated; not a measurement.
{"formula": "C6H11NO3S", "space_group": "C2", "property": "orbital make-up of the electronic states", "method": {"name": "r²SCAN+rVV10, with Löwdin's projections of the states", "program": "our DFT code", "known_error": "In our tests on 61 crystals, our DFT code and VASP agreed within 0.05 eV on a centre and 1 point on a share nine times in ten, but another choice of orbitals often changes a share by 10 to 60% of itself, and typically moves a centre by 0.1 eV, or by 0.3 for an early metal's d and 0.7 for a metal's p."}, "notes": ["Our DFT code projects the states on free atoms' orbitals, made orthogonal by Löwdin's method, and our own script averages over energy, so counts and shares are approximate.", "A shell's centre is the mean energy of the middle 80% of its filled states, over all its element's atoms, and its marks are the means around their 10% and 90% points. Its count includes its share of the bonds, so a formally empty shell has one too.", "Energies are from the valence-band top, and states are counted down to −12 eV. A shell may have gaps between its marks, so its centre is a mean and needn't be a level. Weight in a distant band can pull a mark far out, and the centre too.", "The shares of the highest filled and the lowest empty state are means over any states that are degenerate with them. Those within 0.3 eV can differ, since a flatter band nearby can outweigh that state.", "The remaining notes are on the crystal's structure and ground state.", "In a crystal of molecules, the gap in r²SCAN+rVV10 was typically 35 to 45% narrower than by G₀W₀ in our tests."], "caution": "Some of these results are doubtful; see the notes after them.", "structure": {"cell": {"a": 9.599, "b": 7.994, "c": 11.291, "beta": 110.42}, "sites": [["C", "4c", 0.0841, 0, 0.1608], ["C", "4c", 0.1154, 0.4439, 0.9201], ["C", "4c", 0.1575, 0.2653, 0.6313], ["C", "4c", 0.1681, 0.918, 0.6429], ["C", "4c", 0.1659, 0.4648, 0.8073], ["C", "4c", 0.2315, 0.3042, 0.7702], ["H", "4c", 0.0161, 0.3658, 0.8924], ["H", "4c", 0.0476, 0.9229, 0.6177], ["H", "4c", 0.0396, 0.2411, 0.6133], ["H", "4c", 0.0709, 0.5115, 0.7278], ["H", "4c", 0.087, 0.5678, 0.9469], ["H", "4c", 0.1661, 0.3738, 0.5751], ["H", "4c", 0.1991, 0.803, 0.6063], ["H", "4c", 0.2038, 0.1862, 0.1149], ["H", "4c", 0.2215, 0.9195, 0.7452], ["H", "4c", 0.1897, 0.9383, 0.9392], ["H", "4c", 0.2246, 0.199, 0.829], ["O", "4c", 0.0416, 0.0592, 0.8721], ["O", "4c", 0.1117, 0.8402, 0.2004], ["O", "4c", 0.2239, 0.3641, 0.0234], ["N", "4c", 0.2089, 0.0781, 0.1651], ["S", "4c", 0.2322, 0.0899, 0.5715]], "relaxed_in": "r²SCAN+rVV10", "starting_structure": "a measured one from the Crystallography Open Database"}, "values": {"filled_shells": {"C 2p": {"electrons_per_atom": 2.6, "centre_eV": -5.72, "lower_mark_eV": -9.3, "upper_mark_eV": -2.8}, "H 1s": {"electrons_per_atom": 0.6, "centre_eV": -5.85, "lower_mark_eV": -10.3, "upper_mark_eV": -2.4}, "O 2p": {"electrons_per_atom": 4.6, "centre_eV": -4.23, "lower_mark_eV": -8.8, "upper_mark_eV": -1.6}, "N 2p": {"electrons_per_atom": 3.9, "centre_eV": -5.71, "lower_mark_eV": -10.7, "upper_mark_eV": -0.9}, "S 3p": {"electrons_per_atom": 4.0, "centre_eV": -2.21, "lower_mark_eV": -5.9, "upper_mark_eV": -0.1}}, "shares_within_0.3_eV_of_the_valence_band_top_percent": {"S 3p": 82, "C 2p": 7, "H 1s": 6, "O 2p": 2, "N 2p": 1, "the rest": 2}, "shares_within_0.3_eV_of_the_conduction_band_bottom_percent": {"S 3p": 28, "H 1s": 16, "C 2p": 15, "O 2p": 1, "the rest": 40}, "shares_of_the_highest_filled_state_percent": {"S 3p": 82, "C 2p": 8, "H 1s": 6, "O 2p": 2, "N 2p": 1, "the rest": 2}, "shares_of_the_lowest_empty_state_percent": {"S 3p": 30, "H 1s": 15, "C 2p": 12, "O 2p": 1, "the rest": 42}}, "ground_state": {"method": "r²SCAN+rVV10", "program": "our DFT code", "energy_above_hull_meV_per_atom": 159, "magnetic_order": "none"}, "notes_on_the_results": {"notes": ["What a shell has below the lowest energy that is counted, as in the 2s bands of N, O and F, is left out, so its count can be short. That limit may run through a band here, so the marks and centres of H 1s and N 2p may depend on it.", "The rest of the states lies in shells that aren't named, such as most elements' outer s, or in no orbital, as between the atoms. At the conduction-band bottom it is so large that the named shells are a poor description."]}, "run_times": {"this_property": ["Our DFT code, r²SCAN+rVV10 single point with density of states (44 atoms, 75 k-points, 600-point k-mesh for the density of states): 2.0 min on 16 vCPUs (AMD EPYC)."]}}